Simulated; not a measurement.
{"formula": "PbPt(SO4)2", "space_group": "C2/m", "property": "refractive index and optical absorption", "method": {"name": "r²SCAN by independent particles, moved to HSE06's gap, without excitons, local fields, phonons or spin–orbit coupling", "program": "dft", "known_error": "In our tests on 54 crystals with direct gaps over 1.2 eV, it missed the refractive index measured below the gap by 3% on average, while Abbe numbers were about a quarter too high, and absorption near the edge was often only half the measured."}, "notes": ["If p, d or f levels of Pb and Pt form a band edge, spin–orbit coupling mixes them, which can brighten a weak or forbidden transition, though not one that parity forbids, and can shrink the spread between polarisations.", "If this gap lies between the filled and the empty d levels of Pt, excitations within that shell can absorb light far below it.", "The onsets share the error of HSE06's gap. We have no test on such crystals, and in our tests on nine compounds of Pd, Pt or Ir without moments, none an oxide, fluoride or chloride, HSE06 missed the measured gap by 0.3 eV on average, either way.", "Coordinates of k are in the reciprocal axes of the conventional cell.", "The remaining notes are on the crystal's structure and ground state.", "In our tests on compounds of Rh, Ir, Pd, Pt or Au with oxygen or a halogen, the gap in r²SCAN was typically 30 to 50% narrower than HSE06's, which may itself be too wide."], "caution": "Some of these results are doubtful; see the notes after them.", "values": {"refractive_index_at_long_wavelengths": 1.79, "electronic_permittivity": 3.22, "refractive_index_at_589_nm": 1.82, "refractive_index_at_589_nm_by_polarisation": {"nearly perpendicular to the bc plane": 1.76, "along b": 1.83, "at 6° from c": 1.87}, "birefringence_at_long_wavelengths": 0.105, "birefringence_at_589_nm": 0.114, "abbe_number": 44, "onset_of_direct_absorption_at_1_per_μm_eV": 5.61, "onset_above_band_gap_eV": 1.91, "onset_of_direct_absorption_at_10_per_μm_eV": 5.93, "direct_absorption_at_589_nm_per_μm": 0, "efficiency_of_an_ideal_solar_cell_0.5_μm_thick_by_direct_absorption_percent": 0.0}, "structure": {"cell": {"a": 10.077, "b": 5.025, "c": 7.886, "beta": 118.26}, "sites": [["Pb", "2a", 0, 0, 0], ["Pt", "2c", 0, 0, 0.5], ["S", "4i", 0.3995, 0, 0.2196], ["O", "4i", 0.2762, 0, 0.265], ["O", "4i", 0.3573, 0, 0.0147], ["O", "8j", -0.0005, 0.2583, 0.6954]], "relaxed_in": "r²SCAN", "starting_structure": "a calculated one from the Alexandria database"}, "ground_state": {"method": "r²SCAN", "program": "dft", "energy_above_hull_meV_per_atom": 28, "magnetic_order": "none"}, "notes_on_the_results": {"notes": ["Every transition is moved up by 1.49 eV, which makes the least direct gap 3.77 eV, as in HSE06. The band gap in HSE06 is 3.71 eV, and without phonons nothing is absorbed between the two.", "The transition across r²SCAN's least direct gap, at a point near k = (0.03, 0.5, −0.5), is forbidden or nearly so: its Kane energy 2|p|²/m is under 0.01 eV. No transition at that point up to 3.0 eV higher has a mean Kane energy of 1 eV.", "Direct absorption that is under 1 per μm, but can still matter in a thick piece, begins at the least direct gap of 3.77 eV.", "Some polarisation reaches 1 per μm at 4.51 eV, but from 4.86 to 5.43 eV none does, and only at 5.64 eV do they all. The first polarisation lies perpendicular to the ab plane and the last at 3° from a, 86° apart. In between, the strongest absorption falls back to 0.21 per μm, at 5.27 eV.", "Up to 11 eV, the mean ε₂, smoothed by 0.1 eV, has peaks of 2.1 at 6.3 eV, 5.6 at 8.7 eV and 3.3 at 9.9 eV.", "Spin–orbit coupling, which is left out, narrows the least direct gap by 0.11 eV, and may move the onsets by as much.", "A weaker band lies below the main absorption, and the onset at 1 per μm may be either's."]}, "run_times": {"this_property": ["HSE06 single point with band energies (12 atoms, 60 k-points, bands at 6 k-points): 28 s on 16 vCPUs (Intel Xeon).", "r²SCAN single point with independent-particle optics (12 atoms, 100 k-points, 89 bands, k·p interpolation between the k-points): 93 s on 4 vCPUs (Intel Xeon).", "r²SCAN single point with independent-particle optics (12 atoms, 100 k-points, 1 k-point for the optics, 23 empty bands): 33 s on 4 vCPUs (Intel Xeon).", "Together these used 16 vCPU-minutes."]}}